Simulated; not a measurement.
{"kind": "a ferroelectric domain wall's energy and its barrier to moving", "material": "LiTaO₃", "phase": "the lithium niobate structure (R3c, on hexagonal axes), whose non-polar parent is R-3c", "condition": "a bulk crystal strained across its polar axis, by +1% in both directions, with c relaxed, as in a film", "wall": "180° wall on (10-10), the X wall", "method": "Plane-wave PAW DFT at 0 K, with no applied field and no zero-point energy, in our DFT code, whose builds are named with the runs below. The main method is r²SCAN+rVV10, on whose forces the structures were relaxed. The periodic cell has 170 sites and two walls, and is 25 Å long. Its first two vectors are the single domain's, and its third was free, under that domain's own stress, so that the energies are enthalpies. The two domains were joined at a plane and relaxed, from 2 starts. The learned potential PET-MAD then relaxed 15 shaken or shifted copies of one wall, and DFT tried 1 of the other forms that it found. The step is a climbing elastic band of 15 images, on which one wall moves by 1.49 Å to its next like place, everywhere at once. PET-MAD relaxed 2 starting paths, and DFT 1 of them, with steps that the potential proposed. Since the path can have several humps, each method's barrier is its highest single point among the images that lie over 60% of the way up its band, or up the main method's, less any that ties with the top. LDA and HSE06 may have a lower path of their own, or a higher point between two images. All that was done again in r²SCAN and PBEsol, each from its own relaxed crystal. The values in LDA and HSE06 are single points on the main method's structures, stretched to each one's own lattice, which tend to agree better than separate relaxations would. Our DFT code's energies are on a 2×4×1 k-mesh through Γ, where the relaxations had it shifted, at a cutoff of 540 eV (510 in HSE06). Its search for lower electronic states was on for each of those points, which were closed shells, without spin. A real wall moves far more easily, by small nuclei and with the help of heat.", "numerical_checks": "In a few early wurtzites and PbTiO₃, VASP's wall energies and barriers on the same structures lay within 3% of these. In 19 walls a search three times as wide changed no energy by over 0.1%, and lowered no barrier by over 3.4 mJ/m² (7%). In short cells of 17 wurtzites and PbTiO₃ the RPA's wall energies lay 3 to 14% over r²SCAN's, and its barriers within 9%. In AgI, CuI and CuBr its energies were 25 to 290% higher, and its barriers up to 41%. In nine fluorites its energies lay within 3%, but for the Pbca wall's, which were about 10 mJ/m² (35 to 71%) lower, and its barriers were up to 54% higher. In longer cells GaN's values moved by under 1%, and the energy and barrier of PbTiO₃'s 90° wall by 1.5 and 11%.", "series": ["The 180° wall on (10-10), the X wall, in bulk LiTaO₃ that is strained across its polar axis, changing the biaxial strain"], "lab_check": "No measured barrier or binding energy was found, nor any directly measured wall energy, so those are unchecked. The main method met all three marks on walls' structure, which were set beforehand. Across LiNbO₃'s Y wall Nb's shift changes by 55.5 pm, against an imaged 55 (1% more), and goes from −90% to +90% in 4.8 Å, against 2.6 to 5.2 (arXiv:1807.06525). The Y wall is 11% lower than the X wall, and is the one that real domains favour (as quoted in arXiv:1611.02059).", "doubts": ["Some of these results are doubtful; see the notes after them."], "wall_energy_mJ_per_m2": {"r²SCAN+rVV10": 86.4, "r²SCAN": 85.7, "PBEsol": 71.0, "LDA": 67.0, "HSE06": 78.8}, "barrier_to_one_step_mJ_per_m2": {"r²SCAN+rVV10": 11.4, "r²SCAN": 10.5, "PBEsol": 9.6, "LDA": 11.4, "HSE06": 8.8}, "agreement": "The methods agree on the sign of the wall's energy, and span 22% of the largest value. The methods agree on the sign of the barrier, and span 23% of the largest value.", "frame": "The wall lies in the xy plane, with the domain A above it and B below, and a step moves it upwards, so that B grows. From the non-polar parent, A's cations are shifted against its anions towards +x, and B's towards −x, and at a 90° wall both towards +z as well. A row is a line of atoms along x.", "in_r²SCAN+rVV10": {"single_domain": {"lattice_Å": {"a": 5.168, "c": 13.683}, "tensile_stress_GPa": {"a": 2.4, "c": 0.0}, "change_of_polarisation_as_the_wall_passes_by_Berry_phases_µC_per_cm2": 116.9}, "expansion_across_the_wall_pm": 1, "offset_of_A's_Ta_lattice_from_B's_along_x_and_y_pm": [17, 0], "width_2ξ_of_a_tanh_profile_Å": 2.3, "largest_polar_shift_along_y_in_the_wall_Å": 0.0, "rows_across_the_wall": {"columns": "element, height above the wall (Å), shift along x (Å) from the middle of its 6 oxygens, or for Li of the triangle that it passes through", "rows": ["Ta -5.2 -0.182", "Li -5.2 -0.619", "Ta -3.7 -0.170", "Li -3.7 -0.612", "Ta -2.2 -0.138", "Li -2.2 -0.557", "Ta -0.7 -0.090", "Li -0.7 -0.501", "Ta 0.8 0.091", "Li 0.8 0.502", "Ta 2.2 0.139", "Li 2.2 0.556", "Ta 3.7 0.171", "Li 3.7 0.613", "Ta 5.2 0.185", "Li 5.2 0.619"]}, "bonds_and_charges": {"about": "An ion's neighbours are the counter-ions within 1.27 times the mean of its three shortest bonds.", "in_a_domain": {"Li": {"ions_by_number_of_neighbours": {"6": 2}, "shortest_mean_longest_bond_Å": [2.045, 2.166, 2.286], "least_and_most_Bader_charge": [0.91, 0.91]}, "Ta": {"ions_by_number_of_neighbours": {"6": 2}, "shortest_mean_longest_bond_Å": [1.914, 1.991, 2.069], "least_and_most_Bader_charge": [3.04, 3.04]}, "O": {"least_and_most_Bader_charge": [-1.32, -1.32]}}, "within_2.9_Å_of_the_wall": {"O": {"least_and_most_Bader_charge": [-1.35, -1.29]}, "Li": {"ions_by_number_of_neighbours": {"6": 8}, "shortest_mean_longest_bond_Å": [2.012, 2.19, 2.436], "least_and_most_Bader_charge": [0.91, 0.91]}, "Ta": {"ions_by_number_of_neighbours": {"6": 8}, "shortest_mean_longest_bond_Å": [1.927, 1.986, 2.053], "least_and_most_Bader_charge": [3.06, 3.06]}}, "the_same_at_the_top_of_the_step": {"Li": {"ions_by_number_of_neighbours": {"3": 1, "5": 1, "6": 6}, "shortest_mean_longest_bond_Å": [1.962, 2.17, 2.52], "least_and_most_Bader_charge": [0.91, 0.91]}, "Ta": {"ions_by_number_of_neighbours": {"6": 8}, "shortest_mean_longest_bond_Å": [1.923, 1.986, 2.068], "least_and_most_Bader_charge": [3.05, 3.07]}, "O": {"least_and_most_Bader_charge": [-1.35, -1.29]}}}, "step": {"wall's_area_in_the_cell_Å2": 70.7, "images'_energies_meV": [0, 5, 17, 28, 39, 47, 50, 50, 50, 50, 50, 46, 38, 27, 15, 5, 0], "share_of_the_step's_dipole_by_formal_charges": [0.0, 0.07, 0.14, 0.19, 0.25, 0.31, 0.36, 0.39, 0.5, 0.61, 0.64, 0.7, 0.76, 0.81, 0.87, 0.93, 1.0], "furthest_move": "Li, by 0.99 Å", "field_that_would_tilt_every_image_below_the_start_to_first_order_MV_per_cm": 2.0}}, "in_r²SCAN": {"lattice_Å": {"a": 5.189, "c": 13.722}, "tensile_stress_GPa": {"a": 2.3, "c": 0.0}, "change_of_polarisation_as_the_wall_passes_by_Berry_phases_µC_per_cm2": 117.7, "width_2ξ_Å": 2.4}, "in_PBEsol": {"lattice_Å": {"a": 5.19, "c": 13.691}, "tensile_stress_GPa": {"a": 2.2, "c": 0.0}, "change_of_polarisation_as_the_wall_passes_by_Berry_phases_µC_per_cm2": 113.1, "width_2ξ_Å": 2.3}, "band_edges": {"about": "On the k-mesh, with the potentials lined up in the middles of the domains.", "r²SCAN+rVV10": {"gap_of_a_single_domain_eV": 4.347, "gap_of_the_cell_with_walls_eV": 3.948, "shifts_of_its_valence_and_conduction_edges_eV": [0.05, -0.35]}, "HSE06": {"gap_of_a_single_domain_eV": 5.378, "gap_of_the_cell_with_walls_eV": 4.98, "shifts_of_its_valence_and_conduction_edges_eV": [0.05, -0.35]}}, "structure_in_r²SCAN+rVV10": {"about": "The atoms within 5.5 Å of the plane where the domains were joined, in Å.", "cell": [[13.683, 0.0, 0.0], [0.0, 5.168, 0.0], [4.566, 2.584, 25.376]], "atoms": ["O 12.509 0.882 -5.445", "O 5.668 4.184 -5.445", "Li 2.766 2.538 -5.219", "Li 9.607 2.528 -5.219", "Ta -0.218 2.531 -5.228", "Ta 6.623 2.535 -5.228", "O 3.388 0.592 -5.184", "O 10.229 4.474 -5.184", "O 7.944 0.958 -5.056", "O 1.103 4.108 -5.056", "O 7.948 3.465 -3.955", "O 1.107 1.601 -3.955", "Li 11.884 -0.047 -3.729", "Li 5.042 -0.054 -3.729", "Ta 8.915 -0.053 -3.746", "Ta 2.073 -0.049 -3.746", "O 12.497 3.167 -3.697", "O 5.655 1.898 -3.697", "O 3.385 3.552 -3.561", "O 10.227 1.514 -3.561", "O 3.377 0.896 -2.459", "O 10.218 4.170 -2.459", "Li 7.359 2.537 -2.227", "Li 0.518 2.529 -2.227", "Ta 4.365 2.536 -2.234", "Ta 11.206 2.530 -2.234", "O 7.941 0.574 -2.201", "O 1.099 4.492 -2.201", "O 12.481 0.945 -2.077", "O 5.639 4.121 -2.077", "O 12.499 3.455 -0.974", "O 5.658 1.611 -0.974", "Li 2.794 -0.044 -0.775", "Li 9.635 -0.058 -0.775", "Ta -0.181 -0.049 -0.758", "Ta 6.661 -0.053 -0.758", "O 3.303 3.177 -0.740", "O 10.144 1.889 -0.740", "O 7.860 3.536 -0.533", "O 1.019 1.530 -0.533", "O 7.845 0.952 0.533", "O 1.003 4.114 0.533", "Li 12.912 2.540 0.775", "Li 6.070 2.526 0.775", "Ta 9.045 2.531 0.759", "Ta 2.204 2.535 0.758", "O 12.403 0.594 0.740", "O 5.561 4.472 0.740", "O 3.206 0.871 0.974", "O 10.048 4.195 0.974", "O 3.224 3.529 2.077", "O 10.066 1.537 2.077", "Li 8.346 5.122 2.226", "Li 1.504 5.112 2.226", "Ta 4.500 5.114 2.233", "Ta 11.341 5.120 2.234", "O 7.765 3.158 2.202", "O 0.923 1.908 2.201", "O 12.329 3.480 2.459", "O 5.487 1.586 2.459", "O 12.319 0.969 3.561", "O 5.478 4.097 3.560", "Li 3.823 2.538 3.731", "Li 10.665 2.528 3.731", "Ta 13.633 2.534 3.747", "Ta 6.791 2.532 3.747", "O 3.209 0.584 3.696", "O 10.050 4.482 3.696", "O 7.758 0.882 3.954", "O 0.916 4.184 3.953", "O 7.760 3.544 5.056", "O 0.918 1.522 5.056", "Li 12.937 5.122 5.217", "Li 6.096 5.112 5.217", "Ta 9.085 5.120 5.226", "Ta 2.244 5.114 5.226", "O 12.318 3.174 5.187", "O 5.477 1.892 5.187", "O 3.196 3.466 5.446", "O 10.037 1.600 5.446"]}, "notes_on_the_results": {"doubts": ["In r²SCAN+rVV10: The cell's two walls aren't alike, so the energy rests on their mean, while the step is one's."]}, "run_times": ["r²SCAN+rVV10 relaxation of the unit cell in our DFT code, with starts or steps proposed by the learned potential PET-MAD, and its Berry phases, 2 runs (10 atoms): 64 to 100 s each on 8 vCPUs (AMD EPYC).", "r²SCAN+rVV10 relaxations and elastic bands of a clean wall in our DFT code, with starts or steps proposed by the learned potential PET-MAD (170 atoms): 1,951 s on 16 vCPUs (AMD EPYC).", "r²SCAN+rVV10 elastic band in our DFT code, repeated with more images, with starts or steps proposed by the learned potential PET-MAD (170 atoms): 2,553 s on 16 vCPUs (Intel Xeon).", "r²SCAN+rVV10 single points in our DFT code, with a search for lower electronic states (170 atoms): 2,251 s on 16 vCPUs (Intel Xeon).", "LDA relaxation of the unit cell in our DFT code, with starts or steps proposed by the learned potential PET-MAD, and its Berry phases, 2 runs (10 atoms): 52 s each on 8 vCPUs (AMD EPYC).", "LDA single points in our DFT code, with a search for lower electronic states (170 atoms): 553 s on 16 vCPUs (AMD EPYC).", "HSE06 relaxation of the unit cell in our DFT code, with starts or steps proposed by the learned potential PET-MAD, 2 runs (10 atoms): 82 to 95 s each on 8 vCPUs (AMD EPYC).", "HSE06 single points in our DFT code, with a search for lower electronic states (170 atoms): 318 s on one H100.", "r²SCAN relaxation of the unit cell in our DFT code, with starts or steps proposed by the learned potential PET-MAD, and its Berry phases, 2 runs (10 atoms): 80 to 99 s each on 8 vCPUs (AMD EPYC).", "r²SCAN relaxations and elastic bands of a clean wall in our DFT code, with starts or steps proposed by the learned potential PET-MAD (170 atoms): 2,706 s on 16 vCPUs (AMD EPYC).", "r²SCAN elastic band in our DFT code, repeated with more images, with starts or steps proposed by the learned potential PET-MAD (170 atoms): 6,944 s on 16 vCPUs (Intel Xeon).", "r²SCAN single points in our DFT code, with a search for lower electronic states (170 atoms): 2,945 s on 16 vCPUs (AMD EPYC).", "PBEsol relaxation of the unit cell in our DFT code, with starts or steps proposed by the learned potential PET-MAD, and its Berry phases, 2 runs (10 atoms): 60 to 83 s each on 8 vCPUs (AMD EPYC).", "PBEsol relaxations and elastic bands of a clean wall in our DFT code, with starts or steps proposed by the learned potential PET-MAD (170 atoms): 2,426 s on 16 vCPUs (AMD EPYC).", "PBEsol elastic band in our DFT code, repeated with more images, with starts or steps proposed by the learned potential PET-MAD (170 atoms): 4,574 s on 16 vCPUs (Intel Xeon).", "PBEsol single points in our DFT code, with a search for lower electronic states (170 atoms): 1,044 s on 16 vCPUs (Intel Xeon)."]}